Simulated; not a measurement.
{"material": "amorphous Sc₀.₇Si₀.₃O₁.₆₅ on 4H-SiC", "family": "amorphous insulators on GaN and silicon carbide", "design": {"channel": "4H-SiC", "host": "Sc", "guest": "Si", "share": 0.3, "nitrogen": 0}, "what": "one periodic stack of amorphous Sc₀.₇Si₀.₃O₁.₆₅ and 4H-SiC(0001), with two interfaces", "formula": "Sc28C120H24O78Si132", "method": "Quenched from the melt with the learned potential PET-MAD, and partly relaxed in r²SCAN with the channel's inner planes held. The barriers use this stack's line-up, HSE06 edges for the channel, and dielectric-dependent PBE0 edges for the vibrating glass. The channel is two mirrored halves, whose backs are capped with hydrogen and face each other across a gap.", "check_against_measurements": {"summary": "Barriers for holes were compared with 18 photoemission values from three groups, mostly of simple oxides on GaN. A change of insulator within one group's values was 0.63 eV off, against 1.03 eV for predicting no change, but among the metal oxides alone it was hardly better than predicting no change. Barriers for electrons failed the same check (1.6 eV off, no better than no change), and oxynitrides, the interface's own dipole and the other properties are unchecked.", "properties": {"barrier for holes": {"bar": "missed, with an error in a change of 0.63 eV, where 0.5 was allowed and predicting no change gives 1.03", "least_change_taken_as_resolved": "0.65 eV"}}, "failed": {"barrier for electrons": "an error in a change of 1.63 eV, against a bar of 0.50 and 1.60 for predicting no change"}}, "caveats": ["The hybrid's gaps of these glasses can miss those of real films by about 2 eV either way. Silica's is 9.9 eV against a measured 8.9 (Afanas'ev and Stesmans, 2000), and MgO's barriers on GaN are 2.3 eV for holes and 0.1 for electrons, against a measured 1.2 and 2.8 (Supardan and colleagues, 2019)."], "caution": "Some of these results are doubtful; see the notes after them.", "quench_ps": 13.8, "barriers_ev": {"electrons": 1.814, "holes": 1.887}, "r2scan_gap_at_one_k_point_ev": 1.87, "largest_force_left_ev_angstrom": 0.067, "structure_from_learned_potential": {"lattice_angstrom": [[9.228, 5.328, 0.0], [-9.228, 5.328, 0.0], [0.0, 0.0, 45.826]], "sites_fractional": [["Si", 0.996, 0.5032, 0.5978], ["Si", 0.1667, 0.8383, 0.5991], ["Si", 0.999, 0.9997, 0.599], ["Si", 0.1673, 0.3389, 0.599], ["Si", 0.3371, 0.6681, 0.5988], ["Si", 0.334, 0.1667, 0.5999], ["Si", 0.4994, 0.5004, 0.5982], ["Si", 0.6694, 0.8388, 0.5982], ["Si", 0.4976, 0.0002, 0.5985], ["Si", 0.6658, 0.3378, 0.5968], ["Si", 0.8338, 0.6653, 0.5953], ["Si", 0.8345, 0.1706, 0.598], ["C", 0.1671, 0.669, 0.5862], ["C", 0.333, 0.0009, 0.5845], ["C", 0.1666, 0.1689, 0.5862], ["C", 0.3333, 0.5015, 0.584], ["C", 0.5011, 0.8359, 0.5845], ["C", 0.4986, 0.3333, 0.5844], ["C", 0.6673, 0.6697, 0.5847], ["C", 0.8355, 0.0044, 0.5844], ["C", 0.6657, 0.1684, 0.5852], ["C", 0.8319, 0.4992, 0.5824], ["C", 0.0003, 0.8352, 0.584], ["C", 0.9997, 0.3372, 0.5847], ["Si", 0.1669, 0.6672, 0.5438], ["Si", 0.3331, 0.0, 0.5434], ["Si", 0.1668, 0.1671, 0.544], ["Si", 0.3331, 0.5001, 0.5432], ["Si", 0.5, 0.8336, 0.5433], ["Si", 0.4992, 0.3329, 0.5432], ["Si", 0.6664, 0.6673, 0.5432], ["Si", 0.8339, 0.0008, 0.5432], ["Si", 0.6662, 0.1667, 0.5433], ["Si", 0.833, 0.4994, 0.5421], ["Si", 0.0005, 0.8342, 0.543], ["Si", 0.0001, 0.334, 0.5433], ["C", 0.1667, 0.5, 0.5294], ["C", 0.3333, 0.8333, 0.5294], ["C", 0.1667, 1.0, 0.5294], ["C", 0.3333, 0.3333, 0.5294], ["C", 0.5, 0.6667, 0.5294], ["C", 0.5, 0.1667, 0.5294], ["C", 0.6667, 0.5, 0.5294], ["C", 0.8333, 0.8333, 0.5294], ["C", 0.6667, 1.0, 0.5294], ["C", 0.8333, 0.3333, 0.5294], ["C", 0.0, 0.6667, 0.5294], ["C", 0.0, 0.1667, 0.5294], ["Si", 0.1667, 0.5, 0.4881], ["Si", 0.3333, 0.8333, 0.4881], ["Si", 0.1667, 1.0, 0.4881], ["Si", 0.3333, 0.3333, 0.4881], ["Si", 0.5, 0.6667, 0.4881], ["Si", 0.5, 0.1667, 0.4881], ["Si", 0.6667, 0.5, 0.4881], ["Si", 0.8333, 0.8333, 0.4881], ["Si", 0.6667, 1.0, 0.4881], ["Si", 0.8333, 0.3333, 0.4881], ["Si", 0.0, 0.6667, 0.4881], ["Si", 0.0, 0.1667, 0.4881], ["C", 0.1667, 0.6667, 0.4744], ["C", 0.3333, 0.0, 0.4744], ["C", 0.1667, 0.1667, 0.4744], ["C", 0.3333, 0.5, 0.4744], ["C", 0.5, 0.8333, 0.4744], ["C", 0.5, 0.3333, 0.4744], ["C", 0.6667, 0.6667, 0.4744], ["C", 0.8333, 0.0, 0.4744], ["C", 0.6667, 0.1667, 0.4744], ["C", 0.8333, 0.5, 0.4744], ["C", 0.0, 0.8333, 0.4744], ["C", 0.0, 0.3333, 0.4744], ["Si", 0.1667, 0.6667, 0.4332], ["Si", 0.3333, 0.0, 0.4332], ["Si", 0.1667, 0.1667, 0.4332], ["Si", 0.3333, 0.5, 0.4332], ["Si", 0.5, 0.8333, 0.4332], ["Si", 0.5, 0.3333, 0.4332], ["Si", 0.6667, 0.6667, 0.4332], ["Si", 0.8333, 0.0, 0.4332], ["Si", 0.6667, 0.1667, 0.4332], ["Si", 0.8333, 0.5, 0.4332], ["Si", 0.0, 0.8333, 0.4332], ["Si", 0.0, 0.3333, 0.4332], ["C", 1.0, 0.5, 0.4196], ["C", 0.1667, 0.8333, 0.4196], ["C", 0.0, 0.0, 0.4196], ["C", 0.1667, 0.3333, 0.4196], ["C", 0.3333, 0.6667, 0.4196], ["C", 0.3333, 0.1667, 0.4196], ["C", 0.5, 0.5, 0.4196], ["C", 0.6667, 0.8333, 0.4196], ["C", 0.5, 1.0, 0.4196], ["C", 0.6667, 0.3333, 0.4196], ["C", 0.8333, 0.6667, 0.4196], ["C", 0.8333, 0.1667, 0.4196], ["Si", 1.0, 0.5, 0.3782], ["Si", 0.1667, 0.8333, 0.3782], ["Si", 0.0, 0.0, 0.3782], ["Si", 0.1667, 0.3333, 0.3782], ["Si", 0.3333, 0.6667, 0.3782], ["Si", 0.3333, 0.1667, 0.3782], ["Si", 0.5, 0.5, 0.3782], ["Si", 0.6667, 0.8333, 0.3782], ["Si", 0.5, 1.0, 0.3782], ["Si", 0.6667, 0.3333, 0.3782], ["Si", 0.8333, 0.6667, 0.3782], ["Si", 0.8333, 0.1667, 0.3782], ["C", 0.1667, 0.6667, 0.3645], ["C", 0.3333, 0.0, 0.3645], ["C", 0.1667, 0.1667, 0.3645], ["C", 0.3333, 0.5, 0.3645], ["C", 0.5, 0.8333, 0.3645], ["C", 0.5, 0.3333, 0.3645], ["C", 0.6667, 0.6667, 0.3645], ["C", 0.8333, 0.0, 0.3645], ["C", 0.6667, 0.1667, 0.3645], ["C", 0.8333, 0.5, 0.3645], ["C", 0.0, 0.8333, 0.3645], ["C", 0.0, 0.3333, 0.3645], ["H", 0.1667, 0.6667, 0.3411], ["H", 0.3333, 0.0, 0.3411], ["H", 0.1667, 0.1667, 0.3411], ["H", 0.3333, 0.5, 0.3411], ["H", 0.5, 0.8333, 0.3411], ["H", 0.5, 0.3333, 0.3411], ["H", 0.6667, 0.6667, 0.3411], ["H", 0.8333, 0.0, 0.3411], ["H", 0.6667, 0.1667, 0.3411], ["H", 0.8333, 0.5, 0.3411], ["H", 0.0, 0.8333, 0.3411], ["H", 0.0, 0.3333, 0.3411], ["Si", 0.0059, 0.5053, 0.9977], ["Si", 0.166, 0.838, 0.0001], ["Si", 0.0017, 0.0064, 0.002], ["Si", 0.1653, 0.3333, 0.0014], ["Si", 0.3307, 0.6637, 0.0012], ["Si", 0.3273, 0.1616, 0.9972], ["Si", 0.494, 0.5011, 0.9995], ["Si", 0.6689, 0.8344, 0.9982], ["Si", 0.5003, 0.9999, 0.9982], ["Si", 0.6666, 0.3346, 0.0068], ["Si", 0.8335, 0.6727, 0.9995], ["Si", 0.8346, 0.1715, 0.0007], ["C", 0.1678, 0.6707, 0.0137], ["C", 0.3353, 0.0021, 0.0131], ["C", 0.1696, 0.1701, 0.0147], ["C", 0.3317, 0.4994, 0.0152], ["C", 0.5011, 0.8326, 0.0123], ["C", 0.4972, 0.3333, 0.0114], ["C", 0.6641, 0.6663, 0.0127], ["C", 0.8304, 0.0008, 0.0139], ["C", 0.6655, 0.1676, 0.0141], ["C", 0.8352, 0.5037, 0.012], ["C", 0.9986, 0.8356, 0.0142], ["C", 0.001, 0.3377, 0.0139], ["Si", 0.1672, 0.6674, 0.0548], ["Si", 0.3334, 0.0001, 0.0543], ["Si", 0.1674, 0.1671, 0.0553], ["Si", 0.333, 0.5, 0.0556], ["Si", 0.5003, 0.8331, 0.0543], ["Si", 0.4984, 0.3329, 0.0549], ["Si", 0.666, 0.6673, 0.0546], ["Si", 0.8324, 0.9996, 0.055], ["Si", 0.6661, 0.1662, 0.0556], ["Si", 0.8347, 0.5013, 0.055], ["Si", 0.9998, 0.8337, 0.0551], ["Si", 0.0008, 0.3345, 0.0549], ["C", 0.1667, 0.5, 0.0686], ["C", 0.3333, 0.8333, 0.0686], ["C", 0.1667, 1.0, 0.0686], ["C", 0.3333, 0.3333, 0.0686], ["C", 0.5, 0.6667, 0.0686], ["C", 0.5, 0.1667, 0.0686], ["C", 0.6667, 0.5, 0.0686], ["C", 0.8333, 0.8333, 0.0686], ["C", 0.6667, 1.0, 0.0686], ["C", 0.8333, 0.3333, 0.0686], ["C", 0.0, 0.6667, 0.0686], ["C", 0.0, 0.1667, 0.0686], ["Si", 0.1667, 0.5, 0.1099], ["Si", 0.3333, 0.8333, 0.1099], ["Si", 0.1667, 1.0, 0.1099], ["Si", 0.3333, 0.3333, 0.1099], ["Si", 0.5, 0.6667, 0.1099], ["Si", 0.5, 0.1667, 0.1099], ["Si", 0.6667, 0.5, 0.1099], ["Si", 0.8333, 0.8333, 0.1099], ["Si", 0.6667, 1.0, 0.1099], ["Si", 0.8333, 0.3333, 0.1099], ["Si", 0.0, 0.6667, 0.1099], ["Si", 0.0, 0.1667, 0.1099], ["C", 0.1667, 0.6667, 0.1237], ["C", 0.3333, 0.0, 0.1237], ["C", 0.1667, 0.1667, 0.1237], ["C", 0.3333, 0.5, 0.1237], ["C", 0.5, 0.8333, 0.1237], ["C", 0.5, 0.3333, 0.1237], ["C", 0.6667, 0.6667, 0.1237], ["C", 0.8333, 0.0, 0.1237], ["C", 0.6667, 0.1667, 0.1237], ["C", 0.8333, 0.5, 0.1237], ["C", 0.0, 0.8333, 0.1237], ["C", 0.0, 0.3333, 0.1237], ["Si", 0.1667, 0.6667, 0.1648], ["Si", 0.3333, 0.0, 0.1648], ["Si", 0.1667, 0.1667, 0.1648], ["Si", 0.3333, 0.5, 0.1648], ["Si", 0.5, 0.8333, 0.1648], ["Si", 0.5, 0.3333, 0.1648], ["Si", 0.6667, 0.6667, 0.1648], ["Si", 0.8333, 0.0, 0.1648], ["Si", 0.6667, 0.1667, 0.1648], ["Si", 0.8333, 0.5, 0.1648], ["Si", 0.0, 0.8333, 0.1648], ["Si", 0.0, 0.3333, 0.1648], ["C", 1.0, 0.5, 0.1785], ["C", 0.1667, 0.8333, 0.1785], ["C", 0.0, 0.0, 0.1785], ["C", 0.1667, 0.3333, 0.1785], ["C", 0.3333, 0.6667, 0.1785], ["C", 0.3333, 0.1667, 0.1785], ["C", 0.5, 0.5, 0.1785], ["C", 0.6667, 0.8333, 0.1785], ["C", 0.5, 1.0, 0.1785], ["C", 0.6667, 0.3333, 0.1785], ["C", 0.8333, 0.6667, 0.1785], ["C", 0.8333, 0.1667, 0.1785], ["Si", 1.0, 0.5, 0.2198], ["Si", 0.1667, 0.8333, 0.2198], ["Si", 0.0, 0.0, 0.2198], ["Si", 0.1667, 0.3333, 0.2198], ["Si", 0.3333, 0.6667, 0.2198], ["Si", 0.3333, 0.1667, 0.2198], ["Si", 0.5, 0.5, 0.2198], ["Si", 0.6667, 0.8333, 0.2198], ["Si", 0.5, 1.0, 0.2198], ["Si", 0.6667, 0.3333, 0.2198], ["Si", 0.8333, 0.6667, 0.2198], ["Si", 0.8333, 0.1667, 0.2198], ["C", 0.1667, 0.6667, 0.2335], ["C", 0.3333, 0.0, 0.2335], ["C", 0.1667, 0.1667, 0.2335], ["C", 0.3333, 0.5, 0.2335], ["C", 0.5, 0.8333, 0.2335], ["C", 0.5, 0.3333, 0.2335], ["C", 0.6667, 0.6667, 0.2335], ["C", 0.8333, 0.0, 0.2335], ["C", 0.6667, 0.1667, 0.2335], ["C", 0.8333, 0.5, 0.2335], ["C", 0.0, 0.8333, 0.2335], ["C", 0.0, 0.3333, 0.2335], ["H", 0.1667, 0.6667, 0.2569], ["H", 0.3333, 0.0, 0.2569], ["H", 0.1667, 0.1667, 0.2569], ["H", 0.3333, 0.5, 0.2569], ["H", 0.5, 0.8333, 0.2569], ["H", 0.5, 0.3333, 0.2569], ["H", 0.6667, 0.6667, 0.2569], ["H", 0.8333, 0.0, 0.2569], ["H", 0.6667, 0.1667, 0.2569], ["H", 0.8333, 0.5, 0.2569], ["H", 0.0, 0.8333, 0.2569], ["H", 0.0, 0.3333, 0.2569], ["Sc", 0.1442, 0.0058, 0.9356], ["Si", 0.7565, 0.4379, 0.7986], ["O", 0.6819, 0.8275, 0.9608], ["Sc", 0.0145, 0.3618, 0.6626], ["O", 0.2105, 0.6762, 0.731], ["O", 0.2234, 0.5066, 0.8535], ["O", 0.149, 0.2213, 0.7342], ["O", 0.5147, 0.5554, 0.8671], ["Si", 0.282, 0.2256, 0.7119], ["Si", 0.1333, 0.7604, 0.8801], ["O", 0.3137, 0.3375, 0.6866], ["O", 0.9528, 0.1888, 0.6904], ["O", 0.6892, 0.0097, 0.7939], ["O", 0.1631, 0.358, 0.6345], ["O", 0.8672, 0.8765, 0.6869], ["O", 0.4091, 0.269, 0.7347], ["Sc", 0.7738, 0.6796, 0.7712], ["O", 0.8386, 0.1781, 0.6344], ["O", 0.3113, 0.6675, 0.7806], ["O", 0.1138, 0.6169, 0.8976], ["Sc", 0.9771, 0.3367, 0.8289], ["O", 0.796, 0.584, 0.6789], ["O", 0.4109, 0.9601, 0.806], ["Si", 0.3163, 0.4886, 0.9499], ["Si", 0.7778, 0.7651, 0.9401], ["O", 0.8763, 0.052, 0.7508], ["O", 0.2877, 0.8147, 0.8631], ["O", 0.3234, 0.5054, 0.7397], ["O", 0.1712, 0.5438, 0.6818], ["O", 0.3708, 0.807, 0.9206], ["Sc", 0.158, 0.1548, 0.8176], ["O", 0.3914, 0.0047, 0.7541], ["Sc", 0.2478, 0.7213, 0.8233], ["O", 0.9826, 0.9802, 0.6348], ["Si", 0.1846, 0.3609, 0.7553], ["Sc", 0.5103, 0.8226, 0.6615], ["O", 0.2903, 0.3005, 0.8453], ["O", 0.5286, 0.6702, 0.6837], ["O", 0.0423, 0.3807, 0.7537], ["O", 0.9687, 0.4984, 0.6343], ["O", 0.6806, 0.1578, 0.7434], ["Sc", 0.843, 0.018, 0.6613], ["O", 0.7819, 0.3101, 0.8121], ["O", 0.786, 0.0581, 0.91], ["O", 0.0211, 0.5268, 0.9632], ["O", 0.8268, 0.3641, 0.6766], ["Si", 0.2879, 0.956, 0.7832], ["O", 0.5233, 0.0029, 0.9639], ["Sc", 0.6499, 0.1723, 0.6618], ["O", 0.3098, 0.1495, 0.9624], ["Si", 0.8465, 0.0267, 0.7863], ["O", 0.9897, 0.2302, 0.8635], ["O", 0.4904, 0.1269, 0.6884], ["O", 0.4957, 0.4945, 0.633], ["O", 0.0648, 0.5303, 0.8102], ["Si", 0.6337, 0.6916, 0.885], ["O", 0.3563, 0.8381, 0.6877], ["O", 0.0305, 0.9976, 0.8455], ["Sc", 0.4018, 0.5137, 0.8305], ["Si", 0.1967, 0.6963, 0.6948], ["Sc", 0.348, 0.6818, 0.8848], ["O", 0.4631, 0.4967, 0.9639], ["O", 0.3177, 0.6332, 0.9652], ["Si", 0.3488, 0.6688, 0.7462], ["O", 0.3566, 0.6719, 0.6342], ["O", 0.5449, 0.6053, 0.7932], ["O", 0.9731, 0.1677, 0.8032], ["O", 0.8365, 0.1799, 0.9661], ["O", 0.5861, 0.3337, 0.7882], ["O", 0.8436, 0.6422, 0.6305], ["O", 0.2351, 0.0688, 0.7906], ["O", 0.0105, 0.0266, 0.9672], ["O", 0.1486, 0.7928, 0.7869], ["O", 0.3381, 0.154, 0.635], ["Sc", 0.875, 0.2175, 0.7287], ["O", 0.7785, 0.7986, 0.8663], ["Sc", 0.1717, 0.7002, 0.9378], ["O", 0.497, 0.0009, 0.6348], ["O", 0.2573, 0.352, 0.7859], ["Sc", 0.1942, 0.3349, 0.8796], ["Sc", 0.5341, 0.7891, 0.7942], ["O", 0.4428, 0.7291, 0.8318], ["Sc", 0.4737, 0.4142, 0.7652], ["O", 0.2963, 0.4906, 0.9154], ["Sc", 0.9898, 0.9843, 0.7224], ["Sc", 0.9208, 0.0211, 0.8805], ["Sc", 0.9704, 0.7972, 0.6602], ["Sc", 0.9454, 0.1337, 0.9383], ["O", 0.0864, 0.7528, 0.6884], ["O", 0.5644, 0.7898, 0.8948], ["O", 0.6787, 0.8597, 0.6338], ["Sc", 0.3613, 0.4976, 0.6612], ["O", 0.6622, 0.0091, 0.6841], ["O", 0.7816, 0.5852, 0.8144], ["O", 0.8313, 0.8709, 0.7957], ["O", 0.1049, 0.1545, 0.9086], ["O", 0.1749, 0.3454, 0.9649], ["Si", 0.8174, 0.4863, 0.6534], ["Sc", 0.5909, 0.1325, 0.7843], ["Sc", 0.701, 0.6695, 0.7036], ["O", 0.9056, 0.898, 0.9224], ["O", 0.1911, 0.0564, 0.6999], ["Sc", 0.5096, 0.0008, 0.7201], ["O", 0.6801, 0.3543, 0.6335], ["O", 0.1434, 0.8656, 0.9066], ["Sc", 0.9019, 0.7889, 0.8351], ["O", 0.1601, 0.8505, 0.6348], ["O", 0.1568, 0.846, 0.9648], ["O", 0.8286, 0.6857, 0.9639], ["O", 0.8509, 0.5178, 0.7686], ["O", 0.676, 0.6452, 0.9163], ["Sc", 0.0625, 0.5885, 0.77], ["O", 0.5052, 0.8082, 0.7419], ["Sc", 0.3086, 0.012, 0.6653], ["O", 0.628, 0.5676, 0.7408], ["O", 0.022, 0.7222, 0.8537], ["O", 0.8916, 0.7945, 0.7384], ["Sc", 0.5816, 0.9302, 0.9286]]}, "structure_after_r2scan": {"lattice_angstrom": [[9.228, 5.328, 0.0], [-9.228, 5.328, 0.0], [0.0, 0.0, 45.826]], "sites_fractional": [["Si", 0.9967, 0.5016, 0.5975], ["Si", 0.1668, 0.8366, 0.5993], ["Si", 0.9988, 0.9965, 0.5994], ["Si", 0.1672, 0.3362, 0.5985], ["Si", 0.3364, 0.666, 0.5982], ["Si", 0.335, 0.1666, 0.5993], ["Si", 0.5003, 0.4991, 0.5977], ["Si", 0.6698, 0.8368, 0.5981], ["Si", 0.4978, 0.999, 0.598], ["Si", 0.6662, 0.3364, 0.5965], ["Si", 0.8348, 0.664, 0.5956], ["Si", 0.8356, 0.1681, 0.598], ["C", 0.1672, 0.668, 0.586], ["C", 0.3329, 0.9996, 0.5844], ["C", 0.1661, 0.1666, 0.5862], ["C", 0.3333, 0.4996, 0.5838], ["C", 0.5014, 0.8345, 0.5844], ["C", 0.4996, 0.3324, 0.5839], ["C", 0.6684, 0.6684, 0.5847], ["C", 0.836, 0.0024, 0.5845], ["C", 0.6668, 0.1672, 0.5852], ["C", 0.8324, 0.4983, 0.5823], ["C", 0.0007, 0.8335, 0.5842], ["C", 1.0, 0.3356, 0.5847], ["Si", 0.1668, 0.667, 0.5437], ["Si", 0.333, 0.9996, 0.5434], ["Si", 0.1665, 0.1665, 0.544], ["Si", 0.3331, 0.4996, 0.5431], ["Si", 0.5001, 0.8334, 0.5432], ["Si", 0.4995, 0.3327, 0.5431], ["Si", 0.6668, 0.6672, 0.5432], ["Si", 0.8341, 0.0005, 0.5433], ["Si", 0.6665, 0.1665, 0.5433], ["Si", 0.8331, 0.4994, 0.5421], ["Si", 0.0005, 0.8339, 0.5431], ["Si", 0.0001, 0.3337, 0.5432], ["C", 0.1667, 0.5, 0.5294], ["C", 0.3333, 0.8333, 0.5294], ["C", 0.1667, 1.0, 0.5294], ["C", 0.3333, 0.3333, 0.5294], ["C", 0.5, 0.6667, 0.5294], ["C", 0.5, 0.1667, 0.5294], ["C", 0.6667, 0.5, 0.5294], ["C", 0.8333, 0.8333, 0.5294], ["C", 0.6667, 1.0, 0.5294], ["C", 0.8333, 0.3333, 0.5294], ["C", 0.0, 0.6667, 0.5294], ["C", 0.0, 0.1667, 0.5294], ["Si", 0.1667, 0.5, 0.4881], ["Si", 0.3333, 0.8333, 0.4881], ["Si", 0.1667, 1.0, 0.4881], ["Si", 0.3333, 0.3333, 0.4881], ["Si", 0.5, 0.6667, 0.4881], ["Si", 0.5, 0.1667, 0.4881], ["Si", 0.6667, 0.5, 0.4881], ["Si", 0.8333, 0.8333, 0.4881], ["Si", 0.6667, 1.0, 0.4881], ["Si", 0.8333, 0.3333, 0.4881], ["Si", 0.0, 0.6667, 0.4881], ["Si", 0.0, 0.1667, 0.4881], ["C", 0.1667, 0.6667, 0.4744], ["C", 0.3333, 0.0, 0.4744], ["C", 0.1667, 0.1667, 0.4744], ["C", 0.3333, 0.5, 0.4744], ["C", 0.5, 0.8333, 0.4744], ["C", 0.5, 0.3333, 0.4744], ["C", 0.6667, 0.6667, 0.4744], ["C", 0.8333, 0.0, 0.4744], ["C", 0.6667, 0.1667, 0.4744], ["C", 0.8333, 0.5, 0.4744], ["C", 0.0, 0.8333, 0.4744], ["C", 0.0, 0.3333, 0.4744], ["Si", 0.1667, 0.6667, 0.4332], ["Si", 0.3333, 0.0, 0.4332], ["Si", 0.1667, 0.1667, 0.4332], ["Si", 0.3333, 0.5, 0.4332], ["Si", 0.5, 0.8333, 0.4332], ["Si", 0.5, 0.3333, 0.4332], ["Si", 0.6667, 0.6667, 0.4332], ["Si", 0.8333, 0.0, 0.4332], ["Si", 0.6667, 0.1667, 0.4332], ["Si", 0.8333, 0.5, 0.4332], ["Si", 0.0, 0.8333, 0.4332], ["Si", 0.0, 0.3333, 0.4332], ["C", 1.0, 0.5, 0.4196], ["C", 0.1667, 0.8333, 0.4196], ["C", 0.0, 0.0, 0.4196], ["C", 0.1667, 0.3333, 0.4196], ["C", 0.3333, 0.6667, 0.4196], ["C", 0.3333, 0.1667, 0.4196], ["C", 0.5, 0.5, 0.4196], ["C", 0.6667, 0.8333, 0.4196], ["C", 0.5, 1.0, 0.4196], ["C", 0.6667, 0.3333, 0.4196], ["C", 0.8333, 0.6667, 0.4196], ["C", 0.8333, 0.1667, 0.4196], ["Si", 1.0, 0.5, 0.3782], ["Si", 0.1667, 0.8333, 0.3782], ["Si", 0.0, 0.0, 0.3782], ["Si", 0.1667, 0.3333, 0.3782], ["Si", 0.3333, 0.6667, 0.3782], ["Si", 0.3333, 0.1667, 0.3782], ["Si", 0.5, 0.5, 0.3782], ["Si", 0.6667, 0.8333, 0.3782], ["Si", 0.5, 1.0, 0.3782], ["Si", 0.6667, 0.3333, 0.3782], ["Si", 0.8333, 0.6667, 0.3782], ["Si", 0.8333, 0.1667, 0.3782], ["C", 0.1667, 0.6667, 0.3645], ["C", 0.3333, 0.0, 0.3645], ["C", 0.1667, 0.1667, 0.3645], ["C", 0.3333, 0.5, 0.3645], ["C", 0.5, 0.8333, 0.3645], ["C", 0.5, 0.3333, 0.3645], ["C", 0.6667, 0.6667, 0.3645], ["C", 0.8333, 0.0, 0.3645], ["C", 0.6667, 0.1667, 0.3645], ["C", 0.8333, 0.5, 0.3645], ["C", 0.0, 0.8333, 0.3645], ["C", 0.0, 0.3333, 0.3645], ["H", 0.1667, 0.6667, 0.3411], ["H", 0.3333, 0.0, 0.3411], ["H", 0.1667, 0.1667, 0.3411], ["H", 0.3333, 0.5, 0.3411], ["H", 0.5, 0.8333, 0.3411], ["H", 0.5, 0.3333, 0.3411], ["H", 0.6667, 0.6667, 0.3411], ["H", 0.8333, 0.0, 0.3411], ["H", 0.6667, 0.1667, 0.3411], ["H", 0.8333, 0.5, 0.3411], ["H", 0.0, 0.8333, 0.3411], ["H", 0.0, 0.3333, 0.3411], ["Si", 0.0039, 0.502, 0.998], ["Si", 0.1655, 0.835, 0.0004], ["Si", 0.0009, 0.0026, 0.002], ["Si", 0.1644, 0.3308, 0.0014], ["Si", 0.3303, 0.6614, 0.0009], ["Si", 0.3262, 0.1584, 0.9969], ["Si", 0.4936, 0.4986, 0.9995], ["Si", 0.6683, 0.8311, 0.9983], ["Si", 0.4994, 0.9962, 0.9978], ["Si", 0.6659, 0.3321, 0.0063], ["Si", 0.8324, 0.669, 0.9998], ["Si", 0.8345, 0.1688, 0.0001], ["C", 0.1675, 0.6681, 0.0137], ["C", 0.335, 0.9997, 0.013], ["C", 0.1683, 0.1673, 0.0145], ["C", 0.3311, 0.4975, 0.0151], ["C", 0.5006, 0.8298, 0.0122], ["C", 0.4964, 0.3309, 0.0114], ["C", 0.6636, 0.6638, 0.0129], ["C", 0.8301, 0.9984, 0.0137], ["C", 0.6649, 0.165, 0.0135], ["C", 0.834, 0.5011, 0.0124], ["C", 0.998, 0.8326, 0.0143], ["C", 0.9998, 0.3347, 0.0138], ["Si", 0.1673, 0.6669, 0.0547], ["Si", 0.3335, 0.9998, 0.0542], ["Si", 0.1672, 0.1666, 0.055], ["Si", 0.3329, 0.4999, 0.0554], ["Si", 0.5, 0.8324, 0.0542], ["Si", 0.4984, 0.3324, 0.0548], ["Si", 0.6658, 0.6668, 0.0545], ["Si", 0.8324, 0.9993, 0.0547], ["Si", 0.666, 0.1658, 0.0553], ["Si", 0.8343, 0.5006, 0.0551], ["Si", 0.9996, 0.8333, 0.055], ["Si", 0.0005, 0.3339, 0.0547], ["C", 0.1667, 0.5, 0.0686], ["C", 0.3333, 0.8333, 0.0686], ["C", 0.1667, 1.0, 0.0686], ["C", 0.3333, 0.3333, 0.0686], ["C", 0.5, 0.6667, 0.0686], ["C", 0.5, 0.1667, 0.0686], ["C", 0.6667, 0.5, 0.0686], ["C", 0.8333, 0.8333, 0.0686], ["C", 0.6667, 1.0, 0.0686], ["C", 0.8333, 0.3333, 0.0686], ["C", 0.0, 0.6667, 0.0686], ["C", 0.0, 0.1667, 0.0686], ["Si", 0.1667, 0.5, 0.1099], ["Si", 0.3333, 0.8333, 0.1099], ["Si", 0.1667, 1.0, 0.1099], ["Si", 0.3333, 0.3333, 0.1099], ["Si", 0.5, 0.6667, 0.1099], ["Si", 0.5, 0.1667, 0.1099], ["Si", 0.6667, 0.5, 0.1099], ["Si", 0.8333, 0.8333, 0.1099], ["Si", 0.6667, 1.0, 0.1099], ["Si", 0.8333, 0.3333, 0.1099], ["Si", 0.0, 0.6667, 0.1099], ["Si", 0.0, 0.1667, 0.1099], ["C", 0.1667, 0.6667, 0.1237], ["C", 0.3333, 0.0, 0.1237], ["C", 0.1667, 0.1667, 0.1237], ["C", 0.3333, 0.5, 0.1237], ["C", 0.5, 0.8333, 0.1237], ["C", 0.5, 0.3333, 0.1237], ["C", 0.6667, 0.6667, 0.1237], ["C", 0.8333, 0.0, 0.1237], ["C", 0.6667, 0.1667, 0.1237], ["C", 0.8333, 0.5, 0.1237], ["C", 0.0, 0.8333, 0.1237], ["C", 0.0, 0.3333, 0.1237], ["Si", 0.1667, 0.6667, 0.1648], ["Si", 0.3333, 0.0, 0.1648], ["Si", 0.1667, 0.1667, 0.1648], ["Si", 0.3333, 0.5, 0.1648], ["Si", 0.5, 0.8333, 0.1648], ["Si", 0.5, 0.3333, 0.1648], ["Si", 0.6667, 0.6667, 0.1648], ["Si", 0.8333, 0.0, 0.1648], ["Si", 0.6667, 0.1667, 0.1648], ["Si", 0.8333, 0.5, 0.1648], ["Si", 0.0, 0.8333, 0.1648], ["Si", 0.0, 0.3333, 0.1648], ["C", 1.0, 0.5, 0.1785], ["C", 0.1667, 0.8333, 0.1785], ["C", 0.0, 0.0, 0.1785], ["C", 0.1667, 0.3333, 0.1785], ["C", 0.3333, 0.6667, 0.1785], ["C", 0.3333, 0.1667, 0.1785], ["C", 0.5, 0.5, 0.1785], ["C", 0.6667, 0.8333, 0.1785], ["C", 0.5, 1.0, 0.1785], ["C", 0.6667, 0.3333, 0.1785], ["C", 0.8333, 0.6667, 0.1785], ["C", 0.8333, 0.1667, 0.1785], ["Si", 1.0, 0.5, 0.2198], ["Si", 0.1667, 0.8333, 0.2198], ["Si", 0.0, 0.0, 0.2198], ["Si", 0.1667, 0.3333, 0.2198], ["Si", 0.3333, 0.6667, 0.2198], ["Si", 0.3333, 0.1667, 0.2198], ["Si", 0.5, 0.5, 0.2198], ["Si", 0.6667, 0.8333, 0.2198], ["Si", 0.5, 1.0, 0.2198], ["Si", 0.6667, 0.3333, 0.2198], ["Si", 0.8333, 0.6667, 0.2198], ["Si", 0.8333, 0.1667, 0.2198], ["C", 0.1667, 0.6667, 0.2335], ["C", 0.3333, 0.0, 0.2335], ["C", 0.1667, 0.1667, 0.2335], ["C", 0.3333, 0.5, 0.2335], ["C", 0.5, 0.8333, 0.2335], ["C", 0.5, 0.3333, 0.2335], ["C", 0.6667, 0.6667, 0.2335], ["C", 0.8333, 0.0, 0.2335], ["C", 0.6667, 0.1667, 0.2335], ["C", 0.8333, 0.5, 0.2335], ["C", 0.0, 0.8333, 0.2335], ["C", 0.0, 0.3333, 0.2335], ["H", 0.1667, 0.6667, 0.2569], ["H", 0.3333, 0.0, 0.2569], ["H", 0.1667, 0.1667, 0.2569], ["H", 0.3333, 0.5, 0.2569], ["H", 0.5, 0.8333, 0.2569], ["H", 0.5, 0.3333, 0.2569], ["H", 0.6667, 0.6667, 0.2569], ["H", 0.8333, 0.0, 0.2569], ["H", 0.6667, 0.1667, 0.2569], ["H", 0.8333, 0.5, 0.2569], ["H", 0.0, 0.8333, 0.2569], ["H", 0.0, 0.3333, 0.2569], ["Sc", 0.14, 0.9914, 0.9363], ["Si", 0.7815, 0.4313, 0.7957], ["O", 0.6807, 0.8207, 0.9607], ["Sc", 0.0145, 0.3576, 0.6622], ["O", 0.2322, 0.6705, 0.7309], ["O", 0.2144, 0.4732, 0.8554], ["O", 0.1715, 0.2234, 0.7333], ["O", 0.5111, 0.5265, 0.8679], ["Si", 0.3068, 0.2292, 0.7117], ["Si", 0.0949, 0.7204, 0.8818], ["O", 0.3419, 0.3424, 0.6866], ["O", 0.9572, 0.185, 0.6905], ["O", 0.6906, 0.9964, 0.793], ["O", 0.1626, 0.3518, 0.6342], ["O", 0.8678, 0.865, 0.6898], ["O", 0.4332, 0.2786, 0.7352], ["Sc", 0.8384, 0.6929, 0.7678], ["O", 0.8416, 0.1728, 0.6346], ["O", 0.3758, 0.7036, 0.7793], ["O", 0.1026, 0.5894, 0.8993], ["Sc", 0.0055, 0.3376, 0.8297], ["O", 0.787, 0.5748, 0.6785], ["O", 0.4093, 0.9709, 0.807], ["Si", 0.3156, 0.4837, 0.95], ["Si", 0.7714, 0.7523, 0.9403], ["O", 0.8892, 0.0444, 0.7507], ["O", 0.2352, 0.7727, 0.86], ["O", 0.3494, 0.508, 0.7422], ["O", 0.1796, 0.5349, 0.6818], ["O", 0.3577, 0.8022, 0.9178], ["Sc", 0.1522, 0.1262, 0.8182], ["O", 0.4046, 0.9992, 0.7537], ["Sc", 0.2773, 0.7375, 0.8195], ["O", 0.981, 0.9729, 0.6353], ["Si", 0.2073, 0.3581, 0.7559], ["Sc", 0.5065, 0.8181, 0.66], ["O", 0.2843, 0.2696, 0.8465], ["O", 0.5213, 0.6619, 0.6813], ["O", 0.0634, 0.3749, 0.7534], ["O", 0.9698, 0.4949, 0.634], ["O", 0.6925, 0.1498, 0.7425], ["Sc", 0.8439, 0.0092, 0.6622], ["O", 0.8166, 0.3164, 0.8116], ["O", 0.771, 0.0335, 0.9085], ["O", 0.0166, 0.5218, 0.9637], ["O", 0.8304, 0.3628, 0.6761], ["Si", 0.2914, 0.9524, 0.7813], ["O", 0.518, 0.9918, 0.9634], ["Sc", 0.6575, 0.1704, 0.6608], ["O", 0.3072, 0.143, 0.9622], ["Si", 0.8492, 0.0151, 0.7857], ["O", 0.992, 0.2071, 0.863], ["O", 0.5002, 0.1268, 0.6876], ["O", 0.498, 0.4929, 0.6324], ["O", 0.1113, 0.5314, 0.8078], ["Si", 0.618, 0.669, 0.8858], ["O", 0.3529, 0.8351, 0.686], ["O", 0.0212, 0.9639, 0.8453], ["Sc", 0.3904, 0.4807, 0.8321], ["Si", 0.2025, 0.6868, 0.695], ["Sc", 0.3249, 0.6595, 0.884], ["O", 0.4637, 0.4949, 0.9639], ["O", 0.318, 0.6312, 0.9645], ["Si", 0.3832, 0.6787, 0.7447], ["O", 0.3536, 0.6665, 0.6335], ["O", 0.5425, 0.5718, 0.7995], ["O", 0.9769, 0.1501, 0.8037], ["O", 0.8361, 0.1728, 0.9654], ["O", 0.6112, 0.3276, 0.7861], ["O", 0.8488, 0.6418, 0.6309], ["O", 0.2204, 0.0512, 0.7867], ["O", 0.0071, 0.0149, 0.967], ["O", 0.1659, 0.782, 0.7848], ["O", 0.3419, 0.1577, 0.6343], ["Sc", 0.8895, 0.2138, 0.7296], ["O", 0.7521, 0.7874, 0.8653], ["Sc", 0.1644, 0.6913, 0.9381], ["O", 0.4966, 0.9995, 0.6344], ["O", 0.2685, 0.342, 0.787], ["Sc", 0.1943, 0.3094, 0.8815], ["Sc", 0.5694, 0.7672, 0.8015], ["O", 0.4422, 0.7122, 0.8353], ["Sc", 0.506, 0.4264, 0.7658], ["O", 0.2934, 0.4781, 0.9155], ["Sc", 0.0166, 0.9906, 0.7228], ["Sc", 0.9119, 0.002, 0.8798], ["Sc", 0.9749, 0.7898, 0.6618], ["Sc", 0.9271, 0.1058, 0.9377], ["O", 0.0759, 0.7221, 0.6891], ["O", 0.5384, 0.7549, 0.8968], ["O", 0.679, 0.8564, 0.6337], ["Sc", 0.3568, 0.4878, 0.6597], ["O", 0.6639, 0.0035, 0.6824], ["O", 0.8106, 0.5841, 0.8095], ["O", 0.8181, 0.8507, 0.7947], ["O", 0.0955, 0.1343, 0.9096], ["O", 0.1761, 0.3428, 0.9652], ["Si", 0.818, 0.483, 0.653], ["Sc", 0.5942, 0.1186, 0.7828], ["Sc", 0.6833, 0.6585, 0.7005], ["O", 0.8976, 0.8849, 0.9223], ["O", 0.2118, 0.0606, 0.699], ["Sc", 0.5219, 0.9967, 0.7182], ["O", 0.6816, 0.3516, 0.6331], ["O", 0.1224, 0.8345, 0.9081], ["Sc", 0.8793, 0.7572, 0.8376], ["O", 0.1619, 0.8494, 0.6352], ["O", 0.1568, 0.8406, 0.9651], ["O", 0.8257, 0.677, 0.9641], ["O", 0.876, 0.5045, 0.7653], ["O", 0.6731, 0.6317, 0.9164], ["Sc", 0.0862, 0.5785, 0.7681], ["O", 0.5265, 0.8078, 0.7315], ["Sc", 0.3213, 0.016, 0.6633], ["O", 0.6647, 0.5977, 0.7426], ["O", 0.9501, 0.6672, 0.8637], ["O", 0.9862, 0.8284, 0.7436], ["Sc", 0.5651, 0.9119, 0.9275]]}, "definitions": "The barrier for holes is the channel's valence edge less the insulator's, and that for electrons is the insulator's conduction edge less the channel's. By our own rule, the glass's valence edge passes over one filled level for every 20 anions, which in oxides usually puts it 0.2 to 0.7 eV under the highest, and with nitrogen can put it further. Its conduction edge passes over up to as many empty levels that are spread over fewer than ten atoms.", "notes_on_the_results": {"known_limit": "Against 12 measured cases on GaN and SiC, ten of this method's conduction edges were within about 0.8 eV, as often high as low. MgO's was about 3 eV too low, and that of an oxide of Al and Ti 1.5 eV too high. So a change in the barrier for electrons between insulators was no better than predicting none. "}, "run_times": ["r²SCAN and HSE06 on the channel's crystal (8 atoms): 8 s on 16 vCPUs (Intel Xeon).", "melt, quench and vibrations of the glass with PET-MAD, 6 runs (106 atoms): 912 to 1,011 s each on 4 vCPUs (Intel Xeon).", "r²SCAN relaxation of the glass in the DFT code, 6 runs (106 atoms): 208 to 504 s each on 16 vCPUs (AMD EPYC, Intel Xeon).", "levels of the glass in the DFT code, once with HSE06 and twice with dielectric-dependent PBE0, 6 runs (106 atoms): 251 to 939 s each on 16 vCPUs (AMD EPYC, Intel Xeon).", "melt and quench of the insulator on the channel with PET-MAD, 10 runs (286 atoms): 1,022 to 4,413 s each on 16 vCPUs (AMD EPYC, Intel Xeon).", "r²SCAN relaxation of the stack in the DFT code, 10 runs (382 atoms): 162 to 397 s each on 16 vCPUs (AMD EPYC, Intel Xeon)."]}